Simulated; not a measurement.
{"material": "amorphous Zn₆₃In₁₆Si₁₁Sn₁₀ oxide", "family": "amorphous oxide semiconductors", "design": {"base": "Zn", "second": "In", "second_percent": 16, "third": "Si", "third_percent": 11, "fourth": "Sn", "fourth_percent": 10}, "nominal_atomic_percent": {"In": 6.99, "O": 56.33, "Si": 4.8, "Sn": 4.37, "Zn": 27.51}, "method": "One cell of this glass, which learned potentials quenched from the melt and DFT then relaxed. One cell's values scatter about the glass's. Springs kept the hot anions from pairing. So fast a quench leaves more disorder than a real glass has, and the composition may really crystallise or unmix. VASP then calculated the cells in r²SCAN+rVV10 at one k-point, without spin. A cell counts as relaxed if no force is over 0.15 eV/Å. A learned potential proposes how the ions follow a strain or a field, and directions in which it slides are pinned. That can leave one cell's modulus a fifth too high. The moduli are Voigt's averages, an upper bound. Neighbours are counted within 1.32 times the cation's usual distance to its three nearest anions, and their means are over the cations. The mean bond length averages each kind of bond's median. The formation energy is from the elements' crystals and molecules, whose runs had their own cutoff and k-meshes, with no correction. The electrons' responses are plain r²SCAN's. ε∞ is from our DFT code, by perturbation theory on a 3×3×3 mesh, with the cells as VASP had relaxed them. The ions' part of κ is VASP's, with Born charges from a finite field at one k-point. The spectrum is VASP's, of independent electrons on a 3×3×3 mesh, with the empty bands raised by HSE06's shift. Tauc's line is fitted where α is 30,000 to 200,000 per cm, and no gap is given where it ends well below the cells' lowest transitions. The index is at 633 nm, from our DFT code's ε∞, with that spectrum's dispersion.", "check_against_measurements": {"summary": "Against measurements on dense films and bulk glasses of oxides and oxynitrides, this method's mean error, and its root-mean-square error in a change, were: density 1% low and 5% (45 cases); Young's modulus 18% low and 21% (29 cases); index 1% high and 3% (34 cases); dielectric constant κ 3% low and 37% (76 cases); Tauc gap 13% low and 23% (31 cases, and 1 with no value). Over amorphous materials of all sorts, they were 1% high and 2% for 50 bond lengths, and 1% high and 13% for 53 coordination numbers. No formation energy or thermal conductivity was compared. Those cases had ε∞ from VASP's finite field at one k-point, so the index and κ with our DFT code's ε∞ haven't been compared with measurements.", "properties": {"density": {"bar": "met", "least_change_taken_as_resolved": "12%"}, "Young's modulus": {"bar": "missed, with an error in a change of 21% (23% among films), against a bar of 11% and 64% for predicting no change", "least_change_taken_as_resolved": "26%"}, "refractive index": {"bar": "missed, with an error in a change of 4.1% among films, against a bar of 3.5% and 19% for predicting no change", "least_change_taken_as_resolved": "7%"}, "dielectric constant κ": {"bar": "missed, with an error in a change of 37% (45% among films), against a bar of 15% and 90% for predicting no change", "least_change_taken_as_resolved": "57%"}, "mean bond length": {"bar": "missed, with an error in a change of 2.7% among films, against a bar of 2% and 22% for predicting no change", "least_change_taken_as_resolved": "4%"}, "mean coordination number": {"bar": "missed, with an error in a change of 13% (15% among films), against a bar of 10% and 69% for predicting no change", "least_change_taken_as_resolved": "17%"}}}, "atoms_in_the_cell": {"In": 8, "O": 58, "Si": 5, "Sn": 4, "Zn": 28}, "density_g_per_cm3": 5.719, "youngs_modulus_gpa": 113.233, "mean_coordination": 4.711, "mean_bond_length_angstrom": 2.008, "formation_energy_ev_per_atom": -1.845, "static_dielectric_constant": 12.981, "refractive_index": 2.037, "bulk_modulus_gpa": 113.75, "shear_modulus_gpa": 42.438, "electronic_dielectric_constant": 3.972, "hse06_gap_between_levels_at_gamma_ev": 2.689, "failures": [], "structure_from_the_learned_potential": {"cubic_cell_side_angstrom": 10.783, "positions_angstrom": {"In": [[1.424, 5.118, 7.481], [3.483, 9.752, 10.146], [1.167, 7.063, 10.78], [5.837, 7.364, 1.499], [10.005, 3.994, 9.447], [10.676, 2.116, 6.513], [3.324, 8.02, 7.623], [3.455, 5.026, 10.333]], "O": [[10.592, 4.266, 3.578], [10.026, 5.516, 7.753], [1.553, 2.42, 2.609], [7.28, 8.254, 0.182], [3.295, 1.897, 7.776], [5.889, 9.196, 5.792], [3.22, 2.909, 10.645], [6.245, 5.918, 8.565], [1.928, 5.781, 3.641], [2.283, 10.475, 2.356], [2.024, 8.476, 9.351], [5.382, 0.635, 3.361], [5.79, 1.394, 6.289], [8.868, 0.77, 7.163], [0.106, 2.394, 0.203], [3.508, 10.112, 7.215], [5.097, 6.152, 3.313], [10.582, 1.324, 4.563], [4.928, 8.727, 8.855], [9.919, 10.426, 1.764], [0.968, 9.448, 4.401], [7.398, 0.513, 1.018], [7.917, 1.041, 4.092], [5.535, 3.094, 9.431], [8.942, 3.314, 5.854], [10.171, 6.777, 4.933], [8.454, 4.83, 10.433], [6.931, 0.0, 8.792], [8.52, 2.144, 9.508], [7.992, 8.174, 7.813], [6.427, 8.487, 3.21], [0.565, 3.049, 8.269], [9.5, 10.626, 9.662], [1.809, 0.319, 10.145], [1.046, 7.983, 2.186], [5.432, 5.378, 0.632], [1.948, 6.942, 6.596], [3.89, 3.548, 3.885], [10.006, 7.673, 10.34], [4.758, 9.146, 0.919], [5.479, 4.278, 6.552], [6.584, 3.474, 3.591], [5.456, 2.652, 1.245], [3.354, 8.465, 3.498], [10.606, 8.817, 7.461], [1.142, 0.515, 7.233], [3.677, 5.315, 8.255], [4.88, 6.858, 6.492], [3.067, 6.647, 0.75], [1.376, 3.678, 5.91], [4.714, 0.684, 10.378], [9.053, 7.211, 2.324], [2.909, 1.076, 5.264], [1.369, 5.253, 9.618], [0.111, 5.513, 1.234], [7.515, 6.18, 5.26], [8.803, 2.575, 1.984], [8.656, 9.317, 4.825]], "Si": [[8.395, 0.699, 8.737], [5.097, 5.553, 7.469], [1.85, 9.057, 3.108], [2.712, 0.691, 6.835], [4.757, 2.264, 10.609]], "Sn": [[9.288, 1.167, 0.551], [1.923, 3.832, 4.032], [6.875, 1.81, 2.495], [0.02, 6.322, 3.104]], "Zn": [[5.078, 2.632, 7.591], [4.624, 1.917, 4.693], [5.008, 7.861, 4.541], [9.331, 2.78, 3.935], [1.541, 0.822, 3.941], [5.567, 10.322, 7.359], [1.705, 1.265, 1.055], [0.609, 9.999, 8.819], [0.582, 8.081, 5.821], [8.997, 9.549, 6.688], [6.8, 10.152, 4.36], [9.645, 10.562, 3.729], [9.046, 6.254, 0.646], [6.638, 7.803, 9.165], [7.568, 1.938, 5.891], [3.291, 6.583, 2.64], [8.146, 7.608, 4.0], [1.933, 2.069, 9.215], [5.119, 4.285, 2.409], [6.644, 4.601, 10.03], [4.368, 10.073, 2.534], [9.681, 7.34, 8.415], [9.176, 5.309, 5.967], [9.114, 8.873, 0.902], [6.853, 7.59, 6.426], [6.133, 4.908, 4.778], [10.745, 3.605, 1.703], [6.332, 10.153, 10.667]]}}, "structure_relaxed_by_dft": {"cubic_cell_side_angstrom": 10.762, "positions_angstrom": {"In": [[1.416, 5.105, 7.462], [3.463, 9.703, 10.149], [1.15, 7.042, 10.758], [5.851, 7.345, 1.515], [10.005, 3.996, 9.44], [10.649, 2.113, 6.495], [3.311, 7.996, 7.609], [3.445, 5.005, 10.315]], "O": [[10.582, 4.266, 3.579], [10.003, 5.503, 7.743], [1.594, 2.443, 2.592], [7.275, 8.226, 0.193], [3.28, 1.881, 7.763], [5.878, 9.183, 5.791], [3.206, 2.893, 10.627], [6.224, 5.902, 8.541], [1.928, 5.785, 3.639], [2.291, 10.461, 2.339], [2.011, 8.434, 9.331], [5.384, 0.65, 3.358], [5.785, 1.382, 6.279], [8.845, 0.768, 7.146], [0.129, 2.381, 0.197], [3.492, 10.077, 7.188], [5.09, 6.154, 3.295], [10.565, 1.346, 4.537], [4.91, 8.701, 8.848], [9.934, 10.417, 1.761], [0.95, 9.446, 4.383], [7.396, 0.502, 1.022], [7.911, 1.053, 4.079], [5.521, 3.071, 9.409], [8.923, 3.313, 5.852], [10.132, 6.772, 4.922], [8.438, 4.817, 10.405], [6.91, 0.006, 8.785], [8.504, 2.152, 9.493], [7.967, 8.162, 7.807], [6.413, 8.484, 3.214], [0.552, 3.028, 8.249], [9.486, 10.611, 9.639], [1.808, 0.294, 10.127], [1.046, 7.968, 2.177], [5.428, 5.377, 0.622], [1.938, 6.924, 6.569], [3.92, 3.565, 3.886], [9.979, 7.663, 10.327], [4.746, 9.103, 0.931], [5.453, 4.26, 6.534], [6.627, 3.523, 3.524], [5.443, 2.635, 1.241], [3.344, 8.46, 3.504], [10.579, 8.798, 7.444], [1.124, 0.504, 7.206], [3.656, 5.307, 8.238], [4.854, 6.842, 6.465], [3.054, 6.631, 0.738], [1.404, 3.662, 5.908], [4.693, 0.661, 10.363], [9.029, 7.204, 2.322], [2.912, 1.067, 5.243], [1.352, 5.222, 9.601], [0.105, 5.501, 1.229], [7.479, 6.165, 5.258], [8.797, 2.585, 1.957], [8.643, 9.303, 4.818]], "Si": [[8.373, 0.706, 8.723], [5.074, 5.539, 7.447], [1.845, 9.049, 3.097], [2.696, 0.679, 6.814], [4.74, 2.242, 10.588]], "Sn": [[9.284, 1.167, 0.549], [1.945, 3.839, 4.035], [6.873, 1.817, 2.483], [0.013, 6.308, 3.1]], "Zn": [[5.059, 2.619, 7.573], [4.621, 1.914, 4.696], [4.987, 7.852, 4.547], [9.292, 2.808, 3.919], [1.54, 0.842, 3.92], [5.551, 10.295, 7.364], [1.712, 1.248, 1.054], [0.605, 9.968, 8.805], [0.573, 8.076, 5.803], [8.963, 9.533, 6.685], [6.795, 10.141, 4.359], [9.644, 10.542, 3.731], [8.996, 6.244, 0.652], [6.626, 7.78, 9.163], [7.563, 1.921, 5.889], [3.286, 6.579, 2.625], [8.128, 7.586, 4.007], [1.911, 2.054, 9.203], [5.12, 4.292, 2.374], [6.634, 4.57, 10.0], [4.384, 10.061, 2.535], [9.656, 7.326, 8.403], [9.137, 5.305, 5.968], [9.104, 8.866, 0.909], [6.831, 7.575, 6.422], [6.096, 4.888, 4.759], [10.758, 3.595, 1.703], [6.315, 10.126, 10.658]]}}, "run_times": ["r²SCAN response to a field in our DFT code, 3 runs (101 to 103 atoms): 26 to 29 s each on one H100."]}